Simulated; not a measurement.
{"formula": "LaNiBC", "space_group": "P4/nmm", "property": "electric field gradients and quadrupole couplings", "method": {"name": "r²SCAN", "program": "our DFT code", "known_error": "In our tests on 74 crystals, 83 quadrupole couplings of various elements lay typically 10% from the measured ones, and within 25% four times in five, though small ones can be far off."}, "notes": ["The gradients are for atoms at rest. Vzz is the tensor's principal value of largest size. A coupling is the size of eQVzz/h, for the isotope's tabulated quadrupole moment Q (Stone, IAEA, INDC(NDS)-0833, 2021).", "The gradient at Ni is less sure than the known error says. In our repeats of gradients over 0.3 × 10²¹ V/m² that passed our other checks, our DFT code's and VASP's sizes differed by over a quarter at 17 of 48 sites of Ni and 12 of 44 of Ir, against 4% of all others."], "caution": "Some of these results are doubtful; see the notes after them.", "values": {"sites": {"La": {"Vzz_1e21_V_per_m2": 8.38, "asymmetry": 0.0, "isotope": "139La", "quadrupole_coupling_size_MHz": 41.7, "highest_NQR_line_MHz": 8.94}, "Ni": {"Vzz_1e21_V_per_m2": 0.76, "asymmetry": 0.0, "isotope": "61Ni", "quadrupole_coupling_size_MHz": 2.99, "highest_NQR_line_MHz": 1.5}, "B": {"Vzz_1e21_V_per_m2": -1.78, "asymmetry": 0.0, "Vzz_axis": "along c (towards a neighbouring C)", "isotope": "11B", "quadrupole_coupling_size_MHz": 1.74, "highest_NQR_line_MHz": 0.872}, "C": {"Vzz_1e21_V_per_m2": -2.25, "asymmetry": 0.0}}}, "structure": {"origin_choice": 2, "cell": {"a": 3.812, "c": 7.638}, "sites": [["La", "2c", 0.25, 0.25, 0.3212], ["Ni", "2a", 0.75, 0.25, 0], ["B", "2c", 0.25, 0.25, 0.8682], ["C", "2c", 0.25, 0.25, 0.6738]], "relaxed_in": "r²SCAN", "starting_structure": "a calculated one from the Alexandria database"}, "ground_state": {"method": "r²SCAN", "program": "our DFT code", "energy_above_hull_meV_per_atom": 61, "magnetic_order": "none"}, "notes_on_the_results": {"notes": ["By Löwdin's projections, B's p orbital along the axis of Vzz holds 0.98 electrons, and the two across it 0.83 each on average. These counts move charge from anions to cations, so they compare only between sites with like neighbours, and to about 0.03 electron. In our tests an imbalance of under 0.2 electron followed the gradient poorly.", "At La, Ni and C, a coarser mesh of k-points may change the gradient by up to a quarter, or by 0.04 × 10²¹ V/m² where it is small."]}, "run_times": {"this_property": ["Our DFT code, r²SCAN single point with electric field gradients (8 atoms, 3,584 k-points): 13 s on 16 vCPUs (AMD EPYC).", "Our DFT code, r²SCAN single point with electric field gradients (8 atoms, 1,690 k-points): 24 s on 4 vCPUs (AMD EPYC).", "Our DFT code, r²SCAN single point (8 atoms, 810 k-points): 17 s on 4 vCPUs (AMD EPYC).", "Together these used 6.2 vCPU-minutes."]}}